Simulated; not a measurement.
{"formula": "Ba2AgSb", "space_group": "Fm-3m", "property": "lattice thermal conductivity", "of": {"temperature_K": 600}, "method": {"name": "the phonons' Boltzmann equation with three-phonon, four-phonon and isotope scattering, and wave-like tunnelling between branches, on forces from r²SCAN+rVV10", "program": "The DFT code, phono3py 4.13 and FourPhonon 1.3, with our own scripts for the force constants", "known_error": "In our tests near 300 K, some in PBEsol, crystals that were too anharmonic for this method or had imaginary modes came out at 0.3 to 4 times the measured value."}, "notes": ["The crystal is taken as perfectly ordered, and any mixing of its elements on one kind of site, as in a solid solution, would usually lower the conductivity, and greatly if their masses differ widely.", "Wavevectors q are in the reciprocal axes of the conventional cell.", "The values leave out spin–orbit coupling."], "caution": "Some of these results are doubtful; see the notes after them.", "values": {"conductivity_W_per_m_K": null}, "structure": {"cell": {"a": 8.259}, "sites": [["Ba", "8c", 0.25, 0.25, 0.25], ["Ag", "4a", 0, 0, 0], ["Sb", "4b", 0.5, 0.5, 0.5]], "relaxed_in": "r²SCAN+rVV10", "starting_structure": "a calculated one from the Alexandria database"}, "ground_state": {"method": "r²SCAN+rVV10", "program": "dft", "energy_above_hull_meV_per_atom": 48, "magnetic_order": "none"}, "notes_on_the_results": {"notes": ["The conductivity isn't settled, since in displacements as large as thermal motion's at 600 K the cubic forces are 34.0% of the harmonic ones, and we trust force constants of the lattice at rest only up to 30%. The fitted force constants give no imaginary phonon.", "Its phonons' widths are on average 8.3% of their frequencies, where we trust this perturbation theory only up to 8%. Without four-phonon scattering, whose calculated rates are unsure once they are so high, the mean width would be 5.1%. The solution itself came to 0.55 W/(m K), as a mean over directions. That and the figures below may be far off, and count as no values. In our tests, crystals that were too anharmonic mostly came out at 0.4 to 0.9 times their measured conductivities, but CuI at 4 times. The force constants were fitted to the forces in 72 randomly displaced supercells, with Born charges found by perturbation theory with r²SCAN.", "The heat capacity is 1.17 MJ/(m³ K). In displacements as large as classical thermal motion's, the cubic forces are 34% of the harmonic ones. The strongest bonds set that figure, which says little of a loosely held atom. Over all the modes, most of which carry little heat, the phonons' widths are on average 8.3% of their frequencies, and would be 5.1% without four-phonon scattering. Four-phonon collisions make 29% of the scattering of those that carry the heat.", "Half of the heat is carried by phonons below 39 cm⁻¹, and nine tenths below 79, in a spectrum that reaches 121. Half is carried by free paths of over 2.7 nm, in modes that hold 4.5% of the heat capacity. Half is carried by phonons that are faster than 1.4 km/s, and half by those that live longer than 2.0 ps. These medians follow whichever modes still carry the heat, so more scattering can raise them.", "By frequency, in steps of 10 cm⁻¹ from zero, the shares of the heat are 5, 17, 15, 15, 9, 7, 10, 13 and 4%, with 5% above 90. By branch, counted from the lowest at each wavevector, the first 6 carry 20, 18, 21, 3, 4 and 8%, and the other 6 together 25%.", "These are the 8 modes with the largest shares of the heat on this mesh of 3,375 wavevectors, each with its number of equivalent wavevectors, its frequency, speed and lifetime, and their joint share: branch 3 at q = (2/15, 0, 0), ×6, 17 cm⁻¹, 3.0 km/s, 30 ps, 5.4%; branch 2 at q = (2/15, 2/15, 0), ×12, 14 cm⁻¹, 1.6 km/s, 31 ps, 2.7%; branch 3 at q = (1/5, 1/15, 1/15), ×24, 27 cm⁻¹, 2.8 km/s, 5.7 ps, 2.7%; branch 3 at q = (1/15, 1/15, 1/15), ×8, 14 cm⁻¹, 3.0 km/s, 9.9 ps, 2.6%; branch 1 at q = (1/5, 1/5, 1/15), ×24, 20 cm⁻¹, 1.4 km/s, 18 ps, 1.9%; branch 1 at q = (1/15, 1/15, 1/15), ×8, 8 cm⁻¹, 1.8 km/s, 22 ps, 1.9%; branch 2 at q = (1/15, 1/15, 1/15), ×8, 8 cm⁻¹, 1.8 km/s, 22 ps, 1.9%; branch 3 at q = (2/15, 2/15, 0), ×12, 23 cm⁻¹, 3.0 km/s, 5.6 ps, 1.6%. The modes nearest Γ also stand for the longer waves that the mesh misses, so their shares, and those of the lowest frequencies, depend on the mesh. The four-phonon rates are sampled at random, so the lifetime and share of a mode that is scattered mostly that way can be far off.", "It would be 45% higher without four-phonon scattering, the same with one isotope of each element, and 1% lower by relaxation times, which treat every collision as resisting the flow. Tunnelling between modes gives 19% of it, or 0.10 W/(m K), which is left out of the shares of the heat above. Our own correction for the longest sound waves, which phono3py's mesh samples poorly, gives 6% of the conductivity. In grains of 100 nm, whose walls scatter every phonon, it is 0.50 W/(m K), or 91% as much. That includes 0.10 W/(m K) of tunnelling, which was calculated again with the walls' scattering added to the modes' widths. Of the heat in those grains, tunnelling aside, half is carried below 42 cm⁻¹ and nine tenths below 80, and the lowest three branches carry 55%. Tunnelling isn't calculated again for the mean values without four-phonon scattering and with one isotope of each element, but is held at 0.10 W/(m K).", "By the fitted force constants, the lowest optical mode at Γ is 57 cm⁻¹, with 77% of its kinetic energy on Ag and 13% on Sb; and the lowest mode of the waves that double the cell, at X, is 36 cm⁻¹, moving the atoms mostly across the wavevector, with 45% of its kinetic energy on Ag, 32% on Ba and 23% on Sb. Under 40 cm⁻¹ the fit can be off by tens of cm⁻¹, and can hide a weak instability. A mode can be low because its atoms are heavy, so these shares needn't show which atom is held most loosely.", "At 600 K its phonons are strongly damped. Heat then also shifts their frequencies, which is left out, and can change the value by a third or more.", "A separate calculation of its harmonic spectrum, by frozen waves, found no imaginary mode at its own wavevectors.", "The remaining notes are on the crystal's structure and ground state.", "In r²SCAN+rVV10, a gap as narrow as this crystal's is often half the real one, or less."]}, "run_times": {"this_property": ["Drawing of randomly displaced supercells: 1 s on 4 vCPUs (AMD EPYC).", "r²SCAN+rVV10 single point, 44 runs: from 9 s (28 atoms, 9 k-points) to 56 s (32 atoms, 24 k-points) on 16 vCPUs (Intel Xeon), summing to 12 min.", "r²SCAN+rVV10 single point, 32 runs: from 17 s (16 atoms, 2×2×2 k-mesh) to 40 s (20 atoms, 12 k-points) on 4 vCPUs (Intel Xeon), summing to 16 min.", "r²SCAN DFPT permittivity and Born charges with their ground state (4 atoms, 6×6×6 k-mesh, 9×9×9 k-mesh for the density and further k-points of its own for the field's response): 97 s on 4 vCPUs (Intel Xeon).", "phono3py and FourPhonon, phonon Boltzmann transport with three-phonon scattering and randomly sampled four-phonon processes, after a fit of force constants to given forces (4 atoms, 3,375 three-phonon q-points): 1.7 min on 16 vCPUs (AMD EPYC).", "Together these used 4.8 vCPU-hours."]}}